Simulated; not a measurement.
{"formula": "ZrRuRhZn", "space_group": "Pmmm", "property": "relaxed structure and formation energy", "method": {"name": "r²SCAN", "program": "dft", "known_error": "On alloys and other crystals with few anions or none in our tests, it missed measured formation enthalpies by 0.05 eV per atom and volumes by 1.5% on average. Its competing phases and elements may have used any of our builds. Put on one zero, their energies agreed within 0.13 meV per atom in nine of ten, but about one magnetic run in fifty ended in another state."}, "notes": ["A learned potential took the relaxation's first steps, and DFT finished it. No distortion of lower symmetry was looked for, except any that an order of spins or orbitals brings, so the crystal may be unstable against one.", "The hull is built from a list of measured and predicted phases of these elements, in the same method. Most of those were relaxed by a learned potential and then loosely by DFT, which in a few left the potential's cell as it was.", "In our tests the cohesive energies of 22 transition metals missed by 0.4 eV per atom on average, and a compound carries its elements' errors in proportion.", "The states at the Fermi level are averaged over about 0.1 eV.", "Our list of phases has no other structure of this formula, so none was compared."], "structure": {"cell": {"a": 3.351, "b": 4.249, "c": 4.268}, "sites": [["Zr", "1a", 0, 0, 0], ["Ru", "1f", 0.5, 0.5, 0], ["Rh", "1d", 0.5, 0, 0.5], ["Zn", "1g", 0, 0.5, 0.5]], "relaxed_in": "r²SCAN", "before_relaxation": {"source": "a calculated one from the Alexandria database", "space_group": "Pmmm", "cell": {"a": 3.385, "b": 4.284, "c": 4.318}, "sites": [["Zr", "1a", 0, 0, 0], ["Ru", "1f", 0.5, 0.5, 0], ["Rh", "1d", 0.5, 0, 0.5], ["Zn", "1g", 0, 0.5, 0.5]]}}, "values": {"formation_energy_eV_per_atom": -0.603, "energy_above_hull_meV_per_atom": 34, "cohesive_energy_eV_per_atom": 5.33, "band_gap_eV": 0.0, "states_at_fermi_level_per_eV_per_atom": 0.49, "unenhanced_sommerfeld_coefficient_mJ_per_K2_per_mol_of_atoms": 1.15, "density_g_per_cm3": 9.85, "volume_Å3_per_atom": 15.19, "magnetic_order": "none", "dimensions_of_bonding": 3, "is_polar": false, "nearest_neighbours_Å": {"Rh–Zn": 2.71, "Zr–Ru": 2.71}, "neighbours": {"Zr": "4 Ru at 2.71 Å, 4 Rh at 2.71 Å, 4 Zn at 3.01 Å and 2 Zr at 3.35 Å", "Ru": "4 Zr at 2.71 Å, 4 Zn at 2.71 Å and 4 Rh at 3.01 Å", "Rh": "4 Zn at 2.71 Å, 4 Zr at 2.71 Å and 4 Ru at 3.01 Å", "Zn": "4 Rh at 2.71 Å, 4 Ru at 2.71 Å and 4 Zr at 3.01 Å"}, "shortest_distances_of_other_pairs_Å": {"Ru–Ru": 3.35, "Rh–Rh": 3.35, "Zn–Zn": 3.35}, "lowest_mixture_of_other_formulas": [{"formula": "ZrRh2Zn", "space_group": "Fm-3m", "share_of_atoms": 0.405, "formation_energy_eV_per_atom": -0.848, "structure_is_from": "the Materials Project"}, {"formula": "Zr5Ru6Zn", "space_group": "Immm", "share_of_atoms": 0.357, "formation_energy_eV_per_atom": -0.63, "structure_is_by_analogy": true}, {"formula": "Rh2Zn5", "space_group": "Pbam", "share_of_atoms": 0.167, "formation_energy_eV_per_atom": -0.411, "structure_is_by_analogy": true}, {"formula": "Ru", "share_of_atoms": 0.071}], "energy_above_that_mixture_meV_per_atom": 34}, "notes_on_the_results": {"notes": ["The formation energy is relative to ω-Zr (lower in r²SCAN than its usual form), hcp Ru, fcc Rh and hcp Zn.", "No lower state came from starting with parallel or opposed spins."]}, "run_times": {"relaxation_and_ground_state": ["The learned potential PET-MAD, first guess at the structure, which DFT may not use (4 atoms): 14 s on 4 vCPUs (AMD EPYC).", "r²SCAN single point, 11 runs: from 7 s (4 atoms, 160 k-points, spin-polarised) to 19 s (8 atoms, 252 k-points, spin-polarised, light settings) on 4 vCPUs (AMD EPYC), summing to 2.3 min.", "r²SCAN relaxation (4 atoms, 576 k-points, 6 steps): 18 s on 4 vCPUs (AMD EPYC).", "r²SCAN relaxation (4 atoms, 3,388 k-points, 5 steps): 16 s on 16 vCPUs (AMD EPYC).", "r²SCAN single point with band energies (4 atoms, 756 k-points, bands at 569 k-points): 17 s on 4 vCPUs (AMD EPYC).", "Together these used 17 vCPU-minutes."]}}